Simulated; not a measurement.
{"defect": "a vacancy of O", "place": "0.0 Å into the amorphous SiO₂ from interface 1, relaxed Si₀.₅Ge₀.₅(001) under SiO₂", "stack": "SiO₂ on relaxed Si₀.₅Ge₀.₅(001)", "series": ["the vacancy at site 143 in a stack of SiO₂ on relaxed Si₀.₅Ge₀.₅(001), and in stacks of the same bonding, by the channel's share of Ge", "the O vacancy in a stack of SiO₂ on relaxed Si₀.₅Ge₀.₅(001), by its depth at interface 1, relaxed Si₀.₅Ge₀.₅(001) under SiO₂"], "model": "The clean cell has 212 atoms and is 11.1 × 11.1 Å in the plane. It repeats 18 Å of Si₀.₅Ge₀.₅ and 12 Å of amorphous SiO₂, with no vacuum. In the plane the Si₀.₅Ge₀.₅ has r²SCAN's lattice constant (a = 5.550 Å). The alloy is ordered, but its atoms that bond to the film's anions are all Si, and those that bear H are Ge. Its band edges are those of a 16-atom cell, which in r²SCAN lay within 0.06 eV (about 10% of the gap) of the mean of six random 64-atom ones. The film is one small, fully bonded network of about 2.2 g/cm³, which stands in for the glass. The channel's atoms with one, two and three bonds to O number 5, 2 and 1 at interface 1, and 4, 3 and 2 at interface 2. The cell is one of 48 networks that were annealed by switching bonds under a model of springs, with four H atoms on chosen sorts of site. The learned potential PET-MAD relaxed the lowest, and r²SCAN chose among eight for a low energy, a clean gap, a small field in the channel and a usual density. The cell was aged until 47 anneals and pushes with PET-MAD proposed nothing that r²SCAN put 0.01 eV lower. r²SCAN then relaxed its atoms and its period. A real interface has many local structures, and this is only one.", "method": "Plane-wave PAW DFT in our DFT code, with waves that fade out about a cutoff of 510 eV and end at 561, the one k-point (¼, ¼, ¼) and 0.01 eV of Gaussian smearing. The meta-GGA r²SCAN and the screened hybrid HSE06 each relaxed all the atoms, at a fixed lattice. The learned potential PET-MAD, which knows no charge, relaxed 48 starts near this site and proposed 14 forms. Rough neutral single points, and then the relaxed states' orbitals, suggested which charges could be stable with the Fermi level between about -1.6 and 2.5 eV on HSE06's scale below. No charge past ±4 was tried, nor past ±2 in a cell that differs from the clean one only by an O atom or an added H. r²SCAN relaxed the likeliest forms, and some that were built by rule, with the charge +2, +1, 0, −1 or −2. In each charge that it held, it also relaxed any new form among the lowest two that another learned potential found from those forms and 32 or more distortions. That search had two rounds, whose starts and forms are counted together, repeats included. The second had more and other distortions, and handed up to twice as many forms to r²SCAN. HSE06 relaxed the lowest of them and further starts, with the charge 0, −1 or −2. Each charge's lowest state was then solved again, in every functional, with a free spin and a search for lower electronic states. A charge counts only if it stays at the defect. Its periodic images are removed by this study's own solution of Komsa and Pasquarello's model, with a Gaussian charge and a fitted dipole between layers of calculated permittivity, lined up at the far atoms. As a check, HSE06 relaxed each state again in a cell of twice the area, without that search. A layer's band edges are calculated apart, in the same functional on a k-mesh, and lined up by the potential at its inner atoms. They are the bulk material's, and lack a thin layer's confinement, though a monolayer's are those of the lone sheet. A crystal's have r²SCAN's shift from spin–orbit coupling, which nothing else has, and a glass's lie in the tails of its bands. No energy has vibrations or temperature.", "known_errors": "Against 10 measured levels of dangling bonds at Si and SiC under SiO₂, HSE06 was 0.58 eV off on average (28% of the gap). That failed our check, as it did no better between like cases than predicting no change. On Si its +1/0 levels were on average 0.31 eV too low (28%), and its 0/−1 levels 0.13 eV too high (12%). On SiC those of a C adatom over a second-layer C, which may not be the measured centre, were 2.01 eV too high (62%). Against 46 measured levels of main-group defects in bulk crystals, placed in the middle of such stacks' channels, HSE06 gave a value for 43, and was 0.13 eV off on average (7% of the gap). That missed our marks, but beat predicting no change between like cases. Against 24 measured levels of transition metals placed likewise, HSE06 was 0.18 eV off on average (13% of the gap). That passed our check. Against 9 measured levels in insulators, which are less surely assigned, HSE06 gave a value for 7, and was 0.54 eV off on average (8% of the insulator's calculated gap), mostly too low. That missed our marks, but beat predicting no change between like cases. Against 36 measured valence offsets at insulators, HSE06 was 0.73 eV off on average (36% of their size), mostly too low. That missed our marks, but beat predicting no change between like cases. HSE06's isotropic hyperfine couplings were a median of 22% from 9 measured ones. That missed our marks, but beat predicting no change between like cases. This stack's HSE06 barrier for electrons from Si₀.₅Ge₀.₅ into amorphous SiO₂, as a mean over its interfaces, is 0.82 eV (27%) under one laboratory's measurement. A 4×4 k-mesh moved r²SCAN's formation energies of seven defects by up to 0.03 eV (about 1%) in a stack on Si that is 12 Å wide, and a Si vacancy's by 0.18 eV (about 5%) in one of 11 Å. The search for forms had one round unless the method says two, and it can miss a lower one, above all in a glass. After one round, a harder search put some charge over 0.1 eV lower in r²SCAN in 18 of 70 random defects, by 0.55 eV on average (19% of those formation energies) and up to 1.3. After two, a third round did so in 8 of 50 others, by 0.47 eV on average (23% of those formation energies) and up to 1.0. A state with fewer than two unpaired electrons had our DFT code's light search for lower electronic states, and its standard one lowered none of 180 such states. In 139 defects, VASP's r²SCAN levels on the same structures differed by 0.02 eV on average (0.8% of the first layer's HSE06 gap).", "notes": ["The defect may have further levels in its own layer's wider gap, since a charge whose orbital lies in the bands of Si₀.₅Ge₀.₅ can't be kept on it here.", "At a level outside the gap of Si₀.₅Ge₀.₅, one of the two charges would in time give its carrier to those bands. It stays at the defect here, since this thin cell's gap is wider or its own atoms hold it."], "conventions": "Edges, levels and orbitals count from each functional's own valence edge of Si₀.₅Ge₀.₅, where that layer comes nearest to the defect. A formation energy has the Fermi level there, and exchanges atoms with O₂ molecules. Atoms keep their numbers in the clean stack. The near atoms' places count from the defect's centre, with z across the layers. Each is at its periodic image nearest that, so a bond may cross the cell's edge. An IAO charge is an atom's charge in our DFT code's intrinsic atomic orbitals. A distortion includes any shift of whole layers against each other, which so small a cell can exaggerate.", "the_site_in_the_clean_stack_in_HSE06": {"atoms": [{"atom": "O143", "bonds_angstrom": ["Si 1.611", "Si 1.620"], "bond_angles_degrees": [159.0], "iao_charge": -0.92}], "distances_between_its_neighbours_angstrom": [3.18]}, "band_edges_eV": {"HSE06": {"Si₀.₅Ge₀.₅": {"valence": 0.0, "conduction": 0.93}, "amorphous SiO₂": {"valence": -4.28, "conduction": 3.2}}, "HISS": {"Si₀.₅Ge₀.₅": {"valence": 0.0, "conduction": 1.18}, "amorphous SiO₂": {"valence": -4.83, "conduction": 3.71}}, "TASK": {"Si₀.₅Ge₀.₅": {"valence": 0.0, "conduction": 0.9}, "amorphous SiO₂": {"valence": -4.03, "conduction": 4.47}}, "r²SCAN": {"Si₀.₅Ge₀.₅": {"valence": 0.0, "conduction": 0.6}, "amorphous SiO₂": {"valence": -3.65, "conduction": 2.71}}, "G₀W₀ from HSE06, in the bulk crystal, on HSE06's scale, with no like correction to the defect's levels": {"known_error": "G₀W₀'s edges aren't shown to be better than the hybrids'. It has no vertex terms or vibrations, its gap of Si is 1.41 eV, or 26% over the 1.12 measured at room temperature, and a start from r²SCAN made seven crystals' gaps 6 to 15% narrower.", "Si₀.₅Ge₀.₅": {"valence": -0.55, "conduction": 0.62}}}, "lowest held charges as the Fermi level rises through the gap of Si₀.₅Ge₀.₅": {"HSE06": ["0"], "HISS": ["0"], "TASK": ["0"], "r²SCAN": ["0"]}, "charge_transition_levels": [{"charges": "0/−1", "eV": {"HSE06": 3.38, "HISS": 3.79, "TASK": 3.55, "r²SCAN": 3.1}, "against Si₀.₅Ge₀.₅": {"over the conduction edge": ["HSE06", "HISS", "TASK", "r²SCAN"]}, "in_HSE06": {"both_charges_can_be_the_lowest": false, "note": "The two charges differ in their bonds, so the distortion and any relaxation energy include that rebonding, which may have a barrier.", "from the edges of Si₀.₅Ge₀.₅, eV": {"over_valence": 3.38, "under_conduction": -2.45}, "from the edges of amorphous SiO₂, eV": {"over_valence": 7.65, "under_conduction": -0.18}, "at the fixed atoms of charge −1": {"vertical_level_eV": 0.25, "relaxation_energy_eV": 3.13}, "eV in a cell of twice the area": 3.44}}, {"charges": "0/−2", "eV": {"HSE06": 2.28, "HISS": 2.68, "TASK": 2.4, "r²SCAN": 2.01}, "against Si₀.₅Ge₀.₅": {"over the conduction edge": ["HSE06", "HISS", "TASK", "r²SCAN"]}, "in_HSE06": {"both_charges_can_be_the_lowest": true, "mass_weighted_distortion_angstrom_root_u": 10.5, "note": "The two charges differ in their bonds, so the distortion and any relaxation energy include that rebonding, which may have a barrier.", "from the edges of Si₀.₅Ge₀.₅, eV": {"over_valence": 2.28, "under_conduction": -1.35}, "from the edges of amorphous SiO₂, eV": {"over_valence": 6.56, "under_conduction": 0.92}, "eV in a cell of twice the area": 2.34}}, {"charges": "−1/−2", "eV": {"HSE06": 1.18, "HISS": 1.56, "TASK": 1.25, "r²SCAN": 0.92}, "against Si₀.₅Ge₀.₅": {"over the conduction edge": ["HSE06", "HISS", "TASK", "r²SCAN"]}, "in_HSE06": {"both_charges_can_be_the_lowest": false, "from the edges of Si₀.₅Ge₀.₅, eV": {"over_valence": 1.18, "under_conduction": -0.25}, "from the edges of amorphous SiO₂, eV": {"over_valence": 5.46, "under_conduction": 2.02}, "at the fixed atoms of charge −2": {"vertical_level_eV": 0.74, "relaxation_energy_eV": 0.44}, "eV in a cell of twice the area": 1.24}}], "U = E(q+1) + E(q−1) − 2E(q), in eV, by q": {"−1": {"HSE06": -2.2, "HISS": -2.22, "TASK": -2.31, "r²SCAN": -2.18}}, "charge_states": [{"charge": "0", "formation_energy_eV": {"HSE06": 4.56, "HISS": 4.91, "r²SCAN": 4.73}, "in_HSE06": {"net_spin_moment_mu_B": 0, "atoms": [{"atom": "Si105", "bonds_angstrom": {"O150": 1.642, "O209": 1.643, "Ge102": 2.418, "Si103": 2.429}, "bond_angles_degrees": [104.7, 105.6, 106.4, 107.1, 114.8, 117.4], "iao_charge": 1.05, "iao_charge_in_the_clean_stack": 1.49}, {"atom": "Si103", "bonds_angstrom": {"O201": 1.666, "Si96": 2.388, "Si105": 2.429, "Ge95": 2.483}, "bond_angles_degrees": [103.3, 104.2, 109.4, 110.6, 113.0, 116.1], "iao_charge": 0.53, "iao_charge_in_the_clean_stack": 1.09}], "distances_across_the_defect_angstrom": {"Si105–Si103": 2.43}, "new_bonds_angstrom": {"Si103–Si105": 2.43}, "largest_move_of_a_host_atom_angstrom": {"within 5 Å": 0.45, "beyond": 0.17}, "included_correction_for_periodic_images_eV": 0.0, "near_atoms_angstrom": {"Si105": [0.94, -0.46, 0.58], "Si103": [-0.46, 0.95, -0.8], "O150": [0.23, -1.22, 1.86], "O201": [-1.17, 2.12, 0.14], "O209": [2.11, 0.5, 1.23], "Ge95": [-2.0, -0.42, -2.18], "Ge102": [2.06, -1.94, -0.97], "O186": [-0.55, 1.76, 2.67], "Si119": [-1.05, -1.92, 2.55], "Si96": [0.78, 2.19, -2.43], "Si123": [-1.05, 2.86, 1.58], "O193": [-2.23, -0.82, 2.64], "O179": [-1.53, -3.12, 1.6], "Si113": [3.7, 0.49, 1.53], "Si98": [-3.43, -1.95, -0.97], "Si94": [0.68, -3.21, -2.46], "H106": [2.94, -2.97, -0.25]}}, "change of HSE06's formation energy in a cell of twice the area, eV": 0.0, "higher_forms_without_the_electronic_search": {"r²SCAN": [{"eV_higher": 1.45, "net_spin_moment_mu_B": 0, "new_bonds_angstrom": {"Si103–Si105": 2.39, "Si105–H106": 1.61}}]}}, {"charge": "−1", "formation_energy_eV": {"HSE06": 7.93, "HISS": 8.7, "r²SCAN": 7.82}, "in_HSE06": {"net_spin_moment_mu_B": 1, "atoms": [{"atom": "Si105", "bonds_angstrom": {"O209": 1.645, "O150": 1.653, "Ge102": 2.466}, "bond_angles_degrees": [104.3, 105.5, 118.4], "iao_charge": 0.99, "iao_charge_in_the_clean_stack": 1.49}, {"atom": "Si103", "bonds_angstrom": {"O201": 1.679, "Si96": 2.406, "Ge95": 2.503}, "bond_angles_degrees": [98.3, 106.3, 120.5], "iao_charge": 0.36, "iao_charge_in_the_clean_stack": 1.09}], "distances_across_the_defect_angstrom": {"Si105–Si103": 3.93}, "largest_move_of_a_host_atom_angstrom": {"within 5 Å": 1.05, "beyond": 0.56}, "hirshfeld_spins": {"Si105": 0.53, "Ge102": 0.14}, "hyperfine_couplings_MHz": [{"atom": "Si105", "isotope": "Si-29", "isotropic": -733.6, "principal_values": [-851.7, -677.8, -671.2]}, {"atom": "Ge102", "isotope": "Ge-73", "isotropic": -92.9, "principal_values": [-107.4, -86.4, -84.9]}, {"atom": "H106", "isotope": "H-1", "isotropic": 59.8, "principal_values": [57.3, 60.3, 61.9]}, {"atom": "O209", "isotope": "O-17", "isotropic": -45.9, "principal_values": [-57.0, -40.8, -39.8]}], "localised_orbitals": [{"eV": -0.27, "spin": "up", "filling": 1.0, "share_on_the_near_atoms": 0.47, "largest_shares": {"Si105": 0.23, "Ge102": 0.08}}, {"eV": 0.28, "spin": "down", "filling": 1.0, "share_on_the_near_atoms": 0.52, "largest_shares": {"Si103": 0.3, "Ge95": 0.07, "Si96": 0.07, "Si97": 0.05}}, {"eV": 0.3, "spin": "up", "filling": 1.0, "share_on_the_near_atoms": 0.53, "largest_shares": {"Si103": 0.3, "Ge95": 0.07, "Si96": 0.07, "Si97": 0.05}}], "included_correction_for_periodic_images_eV": 0.0, "near_atoms_angstrom": {"Si105": [1.0, -0.6, 0.71], "O201": [-0.98, 2.01, 0.38], "O150": [0.39, -1.35, 2.05], "O209": [2.17, 0.4, 1.3], "Si103": [-1.36, 1.86, -1.25], "Ge95": [-1.94, -0.38, -2.21], "Ge102": [2.11, -1.98, -1.01], "Si119": [-1.03, -1.92, 2.58], "Si96": [0.68, 2.23, -2.46], "Si123": [-0.96, 2.9, 1.7], "O186": [-0.42, 1.92, 2.89], "O193": [-2.1, -0.72, 2.73], "O179": [-1.58, -3.0, 1.55], "Si98": [-3.39, -1.95, -1.08], "Si113": [3.77, 0.42, 1.51], "Si94": [0.68, -3.2, -2.5], "H106": [3.04, -3.04, -0.38]}}, "change of HSE06's formation energy in a cell of twice the area, eV": 0.06}, {"charge": "−2", "formation_energy_eV": {"HSE06": 9.12, "HISS": 10.26, "r²SCAN": 8.74}, "in_HSE06": {"net_spin_moment_mu_B": 0, "atoms": [{"atom": "Si105", "bonds_angstrom": {"O209": 1.696, "O150": 1.716, "Ge102": 2.584}, "bond_angles_degrees": [97.6, 97.9, 108.5], "iao_charge": 0.68, "iao_charge_in_the_clean_stack": 1.49}, {"atom": "Si103", "bonds_angstrom": {"O201": 1.671, "Si96": 2.399, "Ge95": 2.497}, "bond_angles_degrees": [97.4, 107.0, 124.6], "iao_charge": 0.39, "iao_charge_in_the_clean_stack": 1.09}], "distances_across_the_defect_angstrom": {"Si105–Si103": 3.76}, "largest_move_of_a_host_atom_angstrom": {"within 5 Å": 1.07, "beyond": 0.6}, "localised_orbitals": [{"eV": 0.49, "spin": "both", "filling": 1.0, "share_on_the_near_atoms": 0.61, "largest_shares": {"Si105": 0.18, "Si103": 0.14, "Ge102": 0.1, "O201": 0.04}}, {"eV": 0.86, "spin": "both", "filling": 1.0, "share_on_the_near_atoms": 0.66, "largest_shares": {"Si105": 0.2, "Si103": 0.16, "Ge102": 0.08, "Ge95": 0.06}}], "included_correction_for_periodic_images_eV": 0.12, "near_atoms_angstrom": {"Si105": [0.83, -0.5, 0.67], "O201": [-1.04, 2.16, 0.35], "O150": [0.42, -1.36, 2.09], "O209": [2.14, 0.38, 1.29], "Si103": [-1.37, 1.87, -1.26], "Ge95": [-1.93, -0.37, -2.21], "Ge102": [2.19, -2.07, -0.88], "Si119": [-1.0, -1.91, 2.58], "Si96": [0.67, 2.22, -2.46], "O186": [-0.46, 1.96, 2.88], "O193": [-2.09, -0.72, 2.74], "Si123": [-0.98, 2.97, 1.71], "O179": [-1.59, -2.99, 1.55], "Si113": [3.72, 0.38, 1.49], "Si98": [-3.39, -1.94, -1.08], "Si94": [0.75, -3.17, -2.48], "H106": [3.28, -3.18, -0.72]}}, "change of HSE06's formation energy in a cell of twice the area, eV": 0.12}], "to_add_to_HSE06's_formation_energies_eV": {"with O from amorphous SiO₂ that is in equilibrium with the element Si": -4.29}, "charges_tried_and_not_held": {"r²SCAN": {"+2": "a hole lay in the stack's own filled states, wholly or in part", "+1": "a hole lay in the stack's own filled states, wholly or in part"}}, "agreement_of_the_functionals": {"formation_energies_of_one_sign": "3 of 3"}, "run_times": ["r²SCAN relaxation in our DFT code (212 atoms): 49 s on 16 vCPUs (AMD EPYC).", "search of the defect's forms with the learned potential PET-MAD, 2 runs (211 atoms): 231 to 301 s each on 16 vCPUs (AMD EPYC).", "r²SCAN single point with a search for lower states in our DFT code (212 atoms): 142 s on 16 vCPUs (AMD EPYC).", "r²SCAN rough single points on the proposed forms in our DFT code, 4 runs (211 atoms): 83 to 133 s each on 16 vCPUs (AMD EPYC, AMD EPYC 9755, Intel Xeon, Intel Xeon 6975P-C).", "r²SCAN relaxation in our DFT code, 18 runs (211 to 212 atoms): 10 to 25 s each on one H100.", "relaxations with a learned potential, and not DFT, 6 runs (211 atoms): 3 to 14 s each on one shared H100.", "r²SCAN single point with a search for lower states in our DFT code, 3 runs (211 atoms): 11 to 13 s each on one H100.", "HSE06 relaxation in our DFT code (212 atoms): 384 s on 16 vCPUs (AMD EPYC).", "HSE06 single point with a search for lower states in our DFT code, 6 runs (211 to 212 atoms): 33 to 45 s each on one H100.", "HSE06 relaxation in our DFT code, 6 runs (211 to 423 atoms): 14 to 77 s each on one H100.", "HISS single point with a search for lower states in our DFT code, 3 runs (211 atoms): 48 to 49 s each on one H100.", "HISS single point with a search for lower states in our DFT code (212 atoms): 56 s on one H200.", "TASK single point with a search for lower states in our DFT code, 3 runs (211 atoms): 11 to 14 s each on one H100.", "TASK single point with a search for lower states in our DFT code (212 atoms): 108 s on 16 vCPUs (AMD EPYC).", "HSE06 relaxation in our DFT code (424 atoms): 531 s on 60 vCPUs (AMD EPYC)."]}